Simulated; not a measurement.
{"material": "amorphous Mg₀.₆Al₀.₄O₁.₀₃N₀.₁₁ on GaN", "family": "amorphous insulators on GaN and silicon carbide", "design": {"channel": "GaN", "host": "Mg", "guest": "Al", "share": 0.4, "nitrogen": 0.1}, "what": "one cell of amorphous Mg₀.₆Al₀.₄O₁.₀₃N₀.₁₁", "formula": "Al24Mg36N6O63", "method": "Quenched from the melt with the learned potential PET-MAD, which also gave the vibrations, and relaxed with its cell in r²SCAN (our DFT code). The gap with vibrations is from one snapshot, so its difference from the gap at rest is noisy. A gap is at Γ. It passes over one filled level for every 20 anions, and up to as many empty ones that are spread over fewer than ten atoms. The optical permittivity is from r²SCAN in VASP.", "check_against_measurements": {"summary": "Barriers for holes were compared with 18 photoemission values from three groups, mostly of simple oxides on GaN. A change of insulator within one group's values was 0.63 eV off, against 1.03 eV for predicting no change, but among the metal oxides alone it was hardly better than predicting no change. Barriers for electrons failed the same check (1.6 eV off, no better than no change), and oxynitrides, the interface's own dipole and the other properties are unchecked.", "properties": {"barrier for holes": {"bar": "missed, with an error in a change of 0.63 eV, where 0.5 was allowed and predicting no change gives 1.03", "least_change_taken_as_resolved": "0.65 eV"}}, "failed": {"barrier for electrons": "an error in a change of 1.63 eV, against a bar of 0.50 and 1.60 for predicting no change"}}, "known_limit": "Against 12 measured cases on GaN and SiC, ten of this method's conduction edges were within about 0.8 eV, as often high as low. MgO's was about 3 eV too low, and that of an oxide of Al and Ti 1.5 eV too high. So a change in the barrier for electrons between insulators was no better than predicting none.", "caveats": ["By our own rule, a cell is partly crystallised if its cations' strongest Bragg peak is over half a perfect crystal's. Glassy ones have 0.15 to 0.4 of it, and some lie between.", "The hybrid's gaps of these glasses can miss those of real films by about 2 eV either way. Silica's is 9.9 eV against a measured 8.9 (Afanas'ev and Stesmans, 2000), and MgO's barriers on GaN are 2.3 eV for holes and 0.1 for electrons, against a measured 1.2 and 2.8 (Supardan and colleagues, 2019)."], "quench_ps": 14.4, "partly_crystallised": false, "density_g_cm3": 2.833, "optical_permittivity_zz": 2.864, "gap_ev": {"r2scan": 2.997, "hse06": 3.869, "dielectric_dependent_pbe0": 5.449, "dielectric_dependent_pbe0_with_vibrations": 5.114}, "cations": {"Al": {"anions_around": 4.125, "median_bond_angstrom": 1.782}, "Mg": {"anions_around": 4.444, "median_bond_angstrom": 2.027}}, "largest_force_left_ev_angstrom": 0.017, "structure_from_learned_potential": {"lattice_angstrom": [[11.544, 0.0, 0.0], [0.0, 11.544, 0.0], [0.0, 0.0, 11.544]], "sites_fractional": [["Al", 0.4622, 0.2281, 0.5351], ["Mg", 0.7495, 0.749, 0.8194], ["Mg", 0.6534, 0.5434, 0.0531], ["O", 0.0212, 0.9174, 0.0628], ["O", 0.9891, 0.5186, 0.9062], ["Mg", 0.7564, 0.074, 0.7404], ["Al", 0.9771, 0.6704, 0.9298], ["O", 0.055, 0.8137, 0.5834], ["Mg", 0.0345, 0.4365, 0.7487], ["Mg", 0.4156, 0.3911, 0.9939], ["O", 0.9377, 0.5547, 0.67], ["Mg", 0.681, 0.7926, 0.0598], ["O", 0.7552, 0.9048, 0.1831], ["O", 0.4769, 0.9887, 0.0083], ["Mg", 0.469, 0.631, 0.1849], ["O", 0.705, 0.2965, 0.2266], ["Al", 0.8468, 0.6542, 0.1545], ["O", 0.6389, 0.6703, 0.9278], ["O", 0.6182, 0.2303, 0.5489], ["O", 0.8109, 0.1812, 0.4068], ["O", 0.1536, 0.0549, 0.705], ["N", 0.7871, 0.9583, 0.6112], ["Mg", 0.141, 0.7275, 0.4588], ["Al", 0.4931, 0.4383, 0.7077], ["Mg", 0.1428, 0.2534, 0.968], ["N", 0.9663, 0.3452, 0.32], ["O", 0.2708, 0.8729, 0.1115], ["Mg", 0.1377, 0.5017, 0.0142], ["O", 0.2031, 0.9756, 0.4757], ["Mg", 0.1691, 0.1223, 0.5473], ["O", 0.859, 0.1338, 0.1779], ["O", 0.5502, 0.525, 0.2883], ["Mg", 0.2568, 0.32, 0.7824], ["O", 0.7205, 0.7156, 0.6538], ["O", 0.3053, 0.7395, 0.5419], ["O", 0.5442, 0.8595, 0.5909], ["Mg", 0.4389, 0.5412, 0.4156], ["O", 0.7192, 0.9026, 0.9188], ["O", 0.1515, 0.4994, 0.1828], ["O", 0.3936, 0.7532, 0.9398], ["O", 0.3323, 0.6449, 0.2875], ["O", 0.0746, 0.2666, 0.8008], ["Al", 0.4891, 0.6401, 0.9101], ["Mg", 0.3593, 0.0266, 0.411], ["O", 0.571, 0.0502, 0.7815], ["O", 0.8983, 0.5181, 0.1662], ["Mg", 0.2282, 0.7581, 0.899], ["Al", 0.3266, 0.27, 0.3404], ["Al", 0.4888, 0.9831, 0.6625], ["Mg", 0.0055, 0.0734, 0.1416], ["Al", 0.8127, 0.5194, 0.591], ["Al", 0.2695, 0.0328, 0.8029], ["Mg", 0.5814, 0.6218, 0.6314], ["O", 0.9368, 0.9409, 0.3821], ["O", 0.1058, 0.5765, 0.4028], ["Mg", 0.9443, 0.5235, 0.3465], ["O", 0.3248, 0.168, 0.8391], ["Mg", 0.3075, 0.8128, 0.269], ["O", 0.7296, 0.3957, 0.0019], ["O", 0.8055, 0.5664, 0.4448], ["Al", 0.1694, 0.9632, 0.0313], ["O", 0.9212, 0.7393, 0.253], ["O", 0.6125, 0.0618, 0.2646], ["Mg", 0.4831, 0.1174, 0.1443], ["Al", 0.6085, 0.0138, 0.9323], ["O", 0.2102, 0.926, 0.8933], ["O", 0.2521, 0.3912, 0.9426], ["O", 0.7331, 0.2406, 0.7603], ["Al", 0.0776, 0.3637, 0.2097], ["Al", 0.0257, 0.1368, 0.7348], ["O", 0.4801, 0.5462, 0.0346], ["Al", 0.0915, 0.9489, 0.3713], ["Al", 0.7012, 0.8384, 0.5604], ["O", 0.4551, 0.0757, 0.5461], ["O", 0.4591, 0.5879, 0.7704], ["N", 0.1602, 0.1126, 0.0598], ["O", 0.4206, 0.3011, 0.666], ["Mg", 0.9387, 0.8996, 0.6791], ["Mg", 0.5526, 0.3665, 0.2606], ["N", 0.6658, 0.1245, 0.0291], ["Mg", 0.9006, 0.4254, 0.0269], ["O", 0.1886, 0.7035, 0.7499], ["Al", 0.8369, 0.8529, 0.3101], ["Al", 0.7286, 0.0567, 0.1606], ["N", 0.3567, 0.1214, 0.266], ["Mg", 0.6724, 0.6288, 0.3601], ["Mg", 0.6412, 0.1782, 0.3887], ["Mg", 0.283, 0.3979, 0.5452], ["O", 0.2879, 0.2319, 0.4907], ["Al", 0.6611, 0.2744, 0.076], ["O", 0.4168, 0.5036, 0.5811], ["Al", 0.4108, 0.8594, 0.0469], ["Al", 0.8473, 0.2529, 0.2752], ["O", 0.9985, 0.1525, 0.5774], ["Al", 0.4438, 0.7847, 0.4941], ["N", 0.6576, 0.4625, 0.6725], ["Al", 0.2152, 0.1352, 0.2043], ["O", 0.5147, 0.3664, 0.8532], ["O", 0.9352, 0.7746, 0.8159], ["O", 0.1431, 0.8179, 0.3109], ["O", 0.7127, 0.8188, 0.399], ["Mg", 0.6853, 0.3817, 0.8382], ["Mg", 0.3011, 0.6041, 0.6739], ["O", 0.5393, 0.6695, 0.4708], ["Mg", 0.4853, 0.206, 0.7993], ["O", 0.43, 0.8753, 0.3726], ["O", 0.1095, 0.6877, 0.0073], ["O", 0.9273, 0.0365, 0.8004], ["O", 0.6971, 0.6582, 0.175], ["O", 0.8468, 0.3667, 0.5803], ["Mg", 0.8706, 0.0513, 0.4922], ["O", 0.0351, 0.3377, 0.0651], ["O", 0.5083, 0.8001, 0.1513], ["O", 0.4829, 0.2811, 0.3866], ["Al", 0.2204, 0.5399, 0.3092], ["O", 0.1984, 0.4474, 0.6812], ["O", 0.3548, 0.9412, 0.7153], ["Al", 0.713, 0.3143, 0.6276], ["Mg", 0.0671, 0.7757, 0.1592], ["Mg", 0.0326, 0.6863, 0.6898], ["O", 0.0998, 0.0681, 0.282], ["O", 0.2017, 0.2826, 0.2456], ["Mg", 0.2167, 0.8655, 0.6345], ["Mg", 0.9036, 0.916, 0.9315], ["O", 0.3087, 0.4315, 0.3761], ["Mg", 0.9401, 0.2804, 0.4791], ["Mg", 0.5827, 0.8917, 0.2881], ["O", 0.8591, 0.717, 0.0157], ["O", 0.5094, 0.2988, 0.107]]}, "structure_after_r2scan": {"lattice_angstrom": [[11.228, -0.029, -0.077], [-0.029, 11.867, 0.028], [-0.077, 0.028, 11.502]], "sites_fractional": [["Al", 0.4607, 0.227, 0.5321], ["Mg", 0.7461, 0.753, 0.8216], ["Mg", 0.658, 0.5436, 0.0565], ["O", 0.019, 0.9265, 0.0583], ["O", 0.9928, 0.5185, 0.9207], ["Mg", 0.7534, 0.0791, 0.7336], ["Al", 0.9799, 0.6696, 0.9324], ["O", 0.0578, 0.8143, 0.5921], ["Mg", 0.0441, 0.4437, 0.7586], ["Mg", 0.4162, 0.3917, 0.9943], ["O", 0.9341, 0.552, 0.6805], ["Mg", 0.6841, 0.7906, 0.0611], ["O", 0.7513, 0.9042, 0.1833], ["O", 0.4766, 0.9806, 0.0068], ["Mg", 0.4743, 0.6302, 0.1858], ["O", 0.7097, 0.2931, 0.2258], ["Al", 0.8485, 0.6546, 0.1612], ["O", 0.6401, 0.6689, 0.9297], ["O", 0.6215, 0.2258, 0.5471], ["O", 0.8133, 0.1801, 0.4089], ["O", 0.1575, 0.0604, 0.7057], ["N", 0.7872, 0.9612, 0.6106], ["Mg", 0.1343, 0.7299, 0.4562], ["Al", 0.4893, 0.4417, 0.7044], ["Mg", 0.1345, 0.2611, 0.9718], ["N", 0.9728, 0.3406, 0.3281], ["O", 0.2664, 0.8734, 0.1086], ["Mg", 0.154, 0.5198, 0.0105], ["O", 0.201, 0.9855, 0.4726], ["Mg", 0.1712, 0.1271, 0.5475], ["O", 0.86, 0.1274, 0.1843], ["O", 0.5529, 0.5234, 0.2914], ["Mg", 0.2639, 0.3125, 0.7841], ["O", 0.7168, 0.7231, 0.6572], ["O", 0.2989, 0.7449, 0.5484], ["O", 0.5425, 0.8639, 0.5874], ["Mg", 0.4357, 0.5421, 0.4138], ["O", 0.7188, 0.9003, 0.9236], ["O", 0.145, 0.4898, 0.1774], ["O", 0.3924, 0.7503, 0.9393], ["O", 0.3287, 0.6415, 0.2825], ["O", 0.0737, 0.2668, 0.8039], ["Al", 0.487, 0.6381, 0.9105], ["Mg", 0.3636, 0.0243, 0.4049], ["O", 0.5769, 0.0461, 0.7796], ["O", 0.8867, 0.5177, 0.1762], ["Mg", 0.2243, 0.7598, 0.8944], ["Al", 0.3279, 0.2689, 0.3355], ["Al", 0.4914, 0.9852, 0.6589], ["Mg", 0.0074, 0.0898, 0.1226], ["Al", 0.8122, 0.5095, 0.5957], ["Al", 0.2773, 0.0344, 0.8044], ["Mg", 0.5812, 0.6227, 0.6322], ["O", 0.9393, 0.9432, 0.3816], ["O", 0.1024, 0.5805, 0.3989], ["Mg", 0.9414, 0.5115, 0.35], ["O", 0.3435, 0.1652, 0.8306], ["Mg", 0.3127, 0.8065, 0.263], ["O", 0.7286, 0.3957, 0.0031], ["O", 0.805, 0.5586, 0.4504], ["Al", 0.1705, 0.9659, 0.0238], ["O", 0.9239, 0.7456, 0.253], ["O", 0.613, 0.0578, 0.2672], ["Mg", 0.485, 0.1167, 0.1392], ["Al", 0.6087, 0.0117, 0.9321], ["O", 0.2101, 0.9238, 0.8863], ["O", 0.2475, 0.3915, 0.9443], ["O", 0.7082, 0.2422, 0.7654], ["Al", 0.0777, 0.3552, 0.2106], ["Al", 0.0276, 0.1393, 0.7378], ["O", 0.478, 0.5462, 0.0354], ["Al", 0.095, 0.9556, 0.3604], ["Al", 0.7016, 0.8414, 0.5614], ["O", 0.4533, 0.0779, 0.5443], ["O", 0.4574, 0.5876, 0.77], ["N", 0.1726, 0.1137, 0.0438], ["O", 0.4266, 0.3049, 0.659], ["Mg", 0.941, 0.9046, 0.6826], ["Mg", 0.5581, 0.3691, 0.2607], ["N", 0.6614, 0.124, 0.0307], ["Mg", 0.9024, 0.4269, 0.0381], ["O", 0.1704, 0.6623, 0.7747], ["Al", 0.8379, 0.8549, 0.3095], ["Al", 0.7281, 0.0534, 0.162], ["N", 0.3633, 0.1226, 0.2656], ["Mg", 0.6738, 0.6305, 0.3647], ["Mg", 0.6403, 0.1764, 0.3856], ["Mg", 0.2819, 0.396, 0.5412], ["O", 0.2868, 0.2351, 0.4866], ["Al", 0.6631, 0.2724, 0.0754], ["O", 0.4116, 0.5071, 0.5788], ["Al", 0.4087, 0.8555, 0.0448], ["Al", 0.8535, 0.2467, 0.2768], ["O", 0.9972, 0.1523, 0.5813], ["Al", 0.441, 0.7848, 0.4961], ["N", 0.6575, 0.4632, 0.6698], ["Al", 0.2234, 0.1338, 0.1927], ["O", 0.5089, 0.3736, 0.8503], ["O", 0.9343, 0.7766, 0.8205], ["O", 0.1471, 0.8242, 0.3118], ["O", 0.7146, 0.8175, 0.4006], ["Mg", 0.6837, 0.3897, 0.8391], ["Mg", 0.2928, 0.5972, 0.678], ["O", 0.5354, 0.6708, 0.4712], ["Mg", 0.5082, 0.2114, 0.7922], ["O", 0.4276, 0.8732, 0.3736], ["O", 0.1127, 0.6939, 0.015], ["O", 0.9262, 0.0409, 0.8028], ["O", 0.6936, 0.6621, 0.1788], ["O", 0.8488, 0.3615, 0.5906], ["Mg", 0.8723, 0.0508, 0.4909], ["O", 0.0106, 0.3083, 0.079], ["O", 0.5002, 0.7975, 0.1563], ["O", 0.4854, 0.2837, 0.3848], ["Al", 0.2148, 0.5382, 0.3042], ["O", 0.2018, 0.4365, 0.6814], ["O", 0.3558, 0.9422, 0.7129], ["Al", 0.7074, 0.3149, 0.6296], ["Mg", 0.0686, 0.7896, 0.156], ["Mg", 0.0231, 0.6874, 0.6921], ["O", 0.1033, 0.067, 0.2652], ["O", 0.2085, 0.2786, 0.2306], ["Mg", 0.218, 0.8862, 0.6177], ["Mg", 0.9022, 0.9184, 0.9291], ["O", 0.3036, 0.4301, 0.3706], ["Mg", 0.9391, 0.2783, 0.486], ["Mg", 0.5828, 0.8908, 0.288], ["O", 0.8605, 0.7109, 0.0204], ["O", 0.5098, 0.3005, 0.1065]]}, "run_times": ["r²SCAN and HSE06 on the channel's crystal in our DFT code (4 atoms): 11 s on 16 vCPUs (Intel Xeon).", "melt, quench and vibrations of the glass with PET-MAD, 6 runs (129 atoms): 2,549 to 3,671 s each on 4 vCPUs (AMD EPYC).", "r²SCAN relaxation of the glass in our DFT code, 6 runs (129 atoms): 149 to 691 s each on 16 vCPUs (Intel Xeon).", "levels of the glass in our DFT code, once with HSE06 and twice with dielectric-dependent PBE0, 6 runs (129 atoms): 318 to 436 s each on 16 vCPUs (Intel Xeon).", "melt and quench of the insulator on the channel with PET-MAD, 10 runs (316 atoms): 1,097 to 2,435 s each on 16 vCPUs (AMD EPYC, Intel Xeon).", "r²SCAN relaxation of the stack in our DFT code, 10 runs (406 atoms): 398 to 680 s each on 16 vCPUs (Intel Xeon)."]}